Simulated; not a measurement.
{"formula": "Sn3Se", "space_group": "Pmm2", "property": "Bader charges", "method": {"name": "r²SCAN+rVV10, with Bader's analysis of the density", "program": "our DFT code", "known_error": "In our tests on over 100 crystals, our DFT code's and VASP's mean charges of an element differed by 0.01 e in the median, and by about 0.3 e at most, in perchlorates, where our DFT code's match a calculation with all the electrons."}, "notes": ["Sites are numbered by element in the order of the structure's list, and are given only where an element's atoms differ by 0.05 e or more.", "A Bader charge is not an oxidation state: in a salt it's usually smaller, and in an alloy it also counts how the atoms share the space.", "Our own script averages the atoms' charges, and gives any maximum of the density on a bond between two like atoms of a non-metal or metalloid to those atoms.", "Electrons between the atoms, as in an electride, count as an atom's unless the density has a maximum there.", "The values leave out spin–orbit coupling."], "structure": {"cell": {"a": 4.231, "b": 6.03, "c": 4.282}, "sites": [["Sn", "1a", 0, 0, 0], ["Sn", "1b", 0, 0.5, 0.0594], ["Sn", "1c", 0.5, 0, 0.5052], ["Se", "1d", 0.5, 0.5, 0.4963]], "relaxed_in": "r²SCAN+rVV10", "starting_structure": "a calculated one from the Alexandria database"}, "values": {"mean_charges_e": {"Sn": 0.3, "Se": -0.89}, "charges_of_unlike_sites_e": {"Sn1": -0.04, "Sn2": 0.64, "Sn3": 0.29}, "mean_basin_volumes_Å3": {"Sn": 26.5, "Se": 29.6}}, "ground_state": {"method": "r²SCAN+rVV10", "program": "our DFT code", "energy_above_hull_meV_per_atom": 75, "magnetic_order": "none"}, "run_times": {"this_property": ["Our DFT code, r²SCAN+rVV10 single point with Bader charges (4 atoms, 1,936 k-points): 14 s on 16 vCPUs (AMD EPYC)."]}}